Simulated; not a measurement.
{"formula": "ScZr2Co9", "space_group": "R-3m", "property": "plasma frequency and Fermi velocity", "method": {"name": "r²SCAN", "program": "The DFT code and BoltzTraP2 26.3.1", "known_error": "In our tests on 28 metals, its plasma frequencies missed the measured ones by 13% in the median and were mostly too high, most of all in the magnets Fe and FeSn, at 1.7 and 2.6 times the measured."}, "notes": ["BoltzTraP2 interpolated the bands from 1030 irreducible k-points. The sums over the Fermi surface are at 300 K, without spin–orbit coupling. The plasma frequency is Drude's, unscreened. All electrons are taken to have one mean free path λ, which isn't calculated. Correlations that make electrons heavier are left out.", "These are the figures of the magnetic order that is given, and can change much with that order.", "The remaining notes are on the crystal's structure and ground state.", "r²SCAN puts the magnetic metals Cr, Fe and Co too low in energy beside many of their compounds, so one that has been made can seem unstable, most of all where that element is among its competing phases.", "r²SCAN can give a metal moments that are too large, or that the real one lacks, and can choose the wrong order."], "structure": {"cell": {"a": 4.839, "c": 23.715}, "sites": [["Sc", "3a", 0, 0, 0], ["Zr", "6c", 0, 0, 0.1399], ["Co", "3b", 0, 0, 0.5], ["Co", "6c", 0, 0, 0.3314], ["Co", "18h", 0.1679, 0.8321, 0.2502]], "relaxed_in": "r²SCAN", "starting_structure": "a calculated one from the Alexandria database"}, "values": {"plasma_frequency_eV": 2.78, "rms_fermi_velocity_1e5_m_per_s": 2.04, "resistivity_times_mean_free_path_1e-16_ohm_m2": 16.7, "lowest_plasma_frequency_eV": 2.66, "highest_plasma_frequency_eV": 2.83, "resistivity_times_mean_free_path_along_best_axis_1e-16_ohm_m2": 16.0, "resistivity_times_mean_free_path_along_worst_axis_1e-16_ohm_m2": 18.5, "spin_polarisation_of_current_percent": 57}, "ground_state": {"method": "r²SCAN", "program": "dft", "energy_above_hull_meV_per_atom": 54, "magnetic_order": "ferromagnetic"}, "notes_on_the_results": {"notes": ["The plasma frequency is 2.83 eV in the ab plane and 2.66 along c, with a root mean square of 2.78.", "The resistivity times λ is 16.0 × 10⁻¹⁶ Ω m² in the ab plane and 18.5 along c, with a harmonic mean of 16.7.", "The mean plasma frequency is 2.46 eV for the majority spin and 1.29 eV for the minority spin, which add in squares. In these sums the two spins have 0.24 and 0.71 states per eV and atom, with root-mean-square velocities of 3.61 and 1.09 × 10⁵ m/s. With one relaxation time, the current's spin polarisation is 57%, in favour of the majority spin."]}, "run_times": {"this_property": ["r²SCAN single point with band energies, 10 runs (12 atoms, 500 k-points, spin-polarised): from 17 s (bands at 58 k-points) to 51 s (bands at 320 k-points) on 16 vCPUs (AMD EPYC), summing to 5.5 min.", "BoltzTraP2, band interpolation and Boltzmann transport, 4 runs (12 atoms, 22 bands): from 8 s (58 irreducible k-points) to 13 s (1,030 irreducible k-points) on 4 vCPUs (Intel Xeon), summing to 37 s.", "Together these used 90 vCPU-minutes."]}}